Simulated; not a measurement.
{"formula": "Ba2ZrTiO6", "space_group": "Fm-3m", "property": "barrier to an ion's migration", "of": {"ion": "Ba", "charge": 2, "mechanism": "interstitial", "path": "the easiest that leads in all three directions"}, "method": {"name": "r²SCAN in a supercell, on paths from nudged elastic bands in the learned potential PET-MAD", "program": "The DFT code, with UPET 0.3.1 and ASE 3.30 for the paths", "known_error": "For insulators' own interstitials we have compared only four barriers with measurements, and plain r²SCAN was 0.2 to 0.4 eV too low for F in three fluorites, and 0.06 for Ag in AgBr; the highest of those barriers is about 1.0 eV."}, "notes": ["The barrier is the least energy, above the lowest form of one isolated interstitial, at which the hops that were found join into one network in three directions. The energy to make the interstitial, its binding to other defects, and zero-point motion are left out.", "The supercell has 80 atoms and repeats every 11.6 Å, with the crystal's lattice held. The interstitial is made by adding Ba²⁺, against a uniform background charge, so no polaron goes with it.", "The potential's own values, the hops' lengths and the size corrections come from structures that the learned potential PET-MAD relaxed and DFT didn't. The potential was trained on r²SCAN, and has no notion of charge.", "Each energy has its own size correction, for the strain between the defect and its periodic copies, which the potential finds in a cell of 320 atoms.", "Fixed settings of the search for hops, unless a run says otherwise: BFGS relaxes the defect's forms to 0.015 eV/Å or for 150 steps, whichever comes first. A band starts with 5 to 9 images between its ends, and has springs of 1 eV/Å² and the improved tangent. FIRE moves it to 0.3 eV/Å or for 25 steps, and then, with its top image climbing and looser limits for the others, to 0.04 eV/Å or for 80 steps. A band that passes a resting place is split there. A top image that hasn't settled is then moved on its own, by BFGS. A hop is given up if its ends relax to other places, if over 0.12 eV/Å is left on its top image, or if an atom jumps over 2.2 Å between images. In a larger cell BFGS relaxes each form and saddle to 0.01 eV/Å or for 110 steps, with a saddle kept from moving along its band. Any band still running 120 minutes into the search is stopped, and so is any relaxation at 180 minutes.", "Fixed settings of DFT's correction of a hop: it takes up to 10 quasi-Newton steps, which start from the potential's force constants and move no atom over 0.2 Å. They end once the next is predicted to change the energy by under 0.02 eV, or 0.06 after the last that is allowed, and that change is added. A saddle whose first forces reach 0.15 eV/Å (rms) is also tested by a step off it, if any step is left.", "The remaining notes are on the crystal's structure and ground state.", "The gap in r²SCAN is typically 20 to 30% too narrow, by our tests."], "caution": "Some of these results are doubtful; see the notes after them.", "values": {"barrier_in_all_three_directions_eV": 1.07, "hops_calculated_in_DFT": [{"between": "two like forms of the interstitial", "only_turns_in_place": true, "atoms_move_by_Å": [1.89, 1.88], "saddle_above_the_lowest_form_eV": 1.07}], "neighbours_of_the_ion_that_moves_farthest": {"at_the_limiting_saddle": "3 O at 2.20 to 2.45 Å, 2 more O at 2.76 to 2.79 Å and 1 Zr at 2.81 Å", "nearest_other_atom_there": "Ba at 2.64 Å", "nearest_O_there_had_they_not_moved": "1.78 to 2.28 Å"}, "size_correction_in_the_barrier_eV": -0.15, "by_the_learned_potential_alone": {"barrier_in_all_three_directions_eV": 1.24, "energies_along_the_limiting_hop_without_size_correction_eV": [0.0, 0.31, 0.94, 1.39, 0.86, 0.3, 0.02], "limiting_hop_bows_by_Å": 0.4}}, "structure": {"cell": {"a": 8.191}, "sites": [["Ba", "8c", 0.25, 0.25, 0.25], ["Zr", "4a", 0, 0, 0], ["Ti", "4b", 0.5, 0.5, 0.5], ["O", "24e", 0.2573, 0, 0]], "relaxed_in": "r²SCAN", "starting_structure": "a calculated one from the Open Quantum Materials Database"}, "ground_state": {"method": "r²SCAN", "program": "dft", "energy_above_hull_meV_per_atom": 1, "magnetic_order": "none"}, "notes_on_the_results": {"notes": ["As the potential relaxes it, without DFT, the interstitial is a pair of Ba atoms 2.68 Å apart, in place of one on a site of Ba.", "The path also needs 1 other kind of hop, with a lower saddle, which this calculation left to the potential.", "On the potential's interstitial and saddle, r²SCAN found forces of 0.12 eV/Å (rms). Relaxing them in r²SCAN moved atoms by up to 0.09 Å. That took 1 step for the interstitial and 1 step for the saddle.", "The easiest path, which crosses the crystal along ⟨100⟩, or along a like direction in a separate row, takes 0.34 eV, by a calculation that rests partly on structures which only the potential relaxed.", "In the supercell the potential has 0.43 eV for the saddle that limits its own easiest path, and on the same structures, with no atom moved, a second potential, PET-OMat, has 0.33 eV.", "The search follows a limited number of forms and hops, and can miss a lower path. Of 3 candidate hops, 2 were followed to a saddle."]}, "run_times": {"this_property": ["The learned potential PET-MAD, relaxations and nudged elastic bands for an interstitial's hops (81 atoms, at least 2 paths, minima and saddles relaxed again with 321 atoms): 7.3 min on 16 vCPUs (AMD EPYC).", "The learned potential PET-MAD, finite-difference Hessian to precondition DFT's steps, 2 runs (81 atoms): 1.8 to 2.1 min each on 4 vCPUs (AMD EPYC).", "r²SCAN single point, 4 runs (81 atoms, 1 k-point, charged cell): 22 to 27 s each on 4 vCPUs (AMD EPYC), summing to 98 s.", "Together these used 2.3 vCPU-hours."]}}